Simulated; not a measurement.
{"formula": "SrMgIn6", "space_group": "P4/mmm", "property": "Bader charges", "method": {"name": "r²SCAN, with Bader's analysis of the density", "program": "our DFT code", "known_error": "In our tests on over 100 crystals, our DFT code's and VASP's mean charges of an element differed by 0.01 e in the median, and by about 0.3 e at most, in perchlorates, where our DFT code's match a calculation with all the electrons."}, "notes": ["Sites are numbered by element in the order of the structure's list, and are given only where an element's atoms differ by 0.05 e or more.", "A Bader charge is not an oxidation state: in a salt it's usually smaller, and in an alloy it also counts how the atoms share the space.", "Our own script averages the atoms' charges, and gives any maximum of the density on a bond between two like atoms of a non-metal or metalloid to those atoms.", "Electrons between the atoms, as in an electride, count as an atom's unless the density has a maximum there."], "structure": {"cell": {"a": 4.645, "c": 10.501}, "sites": [["Sr", "1a", 0, 0, 0], ["Mg", "1b", 0, 0, 0.5], ["In", "2h", 0.5, 0.5, 0.1356], ["In", "4i", 0, 0.5, 0.3144]], "relaxed_in": "r²SCAN", "starting_structure": "a calculated one from the Alexandria database"}, "values": {"mean_charges_e": {"Sr": 1.38, "Mg": 1.46, "In": -0.47}, "charges_of_unlike_sites_e": {"In1": -0.6, "In2": -0.41}, "mean_basin_volumes_Å3": {"Sr": 22.2, "Mg": 8.0, "In": 32.7}}, "ground_state": {"method": "r²SCAN", "program": "our DFT code", "energy_above_hull_meV_per_atom": 59, "magnetic_order": "none"}, "run_times": {"this_property": ["Our DFT code, r²SCAN single point with Bader charges (8 atoms, 384 k-points): 23 s on 4 vCPUs (Intel Xeon)."]}}